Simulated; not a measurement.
{"formula": "Y3Ga5O12", "space_group": "Ia-3d", "property": "relaxed structure and ground state", "method": {"name": "HSE06", "program": "VASP 6.6.1", "in_general": "The crystal is relaxed with density functional theory in VASP, a plane-wave PAW code, using HSE06, a hybrid functional with a quarter of exact exchange at short range, with spin. DFT starts from a learned potential's guess (PET-MAD or PET-OMat) where that lies near the starting structure, and from the starting structure too where the guess goes far. A few collinear magnetic orders are tried wherever a moment survives, and the relaxation keeps the starting symmetry unless such an order lowers it. All this is at 0 K, for perfectly ordered crystals, without zero-point energy, spin–orbit coupling, a Hubbard U or long-range dispersion forces. VASP gives the energies, forces and stresses, and our own optimiser moves the atoms and the cell, with the stress corrected for the finite cutoff."}, "values": {"volume_Å3_per_atom": 11.59, "density_g_per_cm3": 5.78, "formation_energy_eV_per_atom": -2.67, "magnetic_order": "none"}, "structure": {"cell": {"a": 12.286}, "sites": [["Y", "24c", 0.125, 0, 0.25], ["Ga", "16a", 0, 0, 0], ["Ga", "24d", 0.375, 0, 0.25], ["O", "96h", 0.0272, 0.0552, 0.6503]], "relaxed_in": "HSE06", "starting_structure": "a measured one from the Crystallography Open Database", "before_relaxation": {"space_group": "Ia-3d", "cell": {"a": 12.273}, "sites": [["Y", "24c", 0.125, 0, 0.25], ["Ga", "16a", 0, 0, 0], ["Ga", "24d", 0.375, 0, 0.25], ["O", "96h", 0.0274, 0.0546, 0.6493]]}}, "measured": ["Measured at an unlisted temperature: a = 12.273 Å (Nakatsuka et al., Acta Crystallographica B, 1995; COD 2101373). The relaxed volume is 0.3% larger. In the measured cell, the relaxed fractional coordinates put every atom within 0.02 Å of its measured place."], "notes_on_the_results": {"notes": ["Relaxed Y₃Ga₅O₁₂: space group Ia-3d, 80 atoms in the primitive cell, 11.59 Å³ per atom, 5.78 g/cm³", "Neighbours: Y has 8 O (4 at 2.34 and 4 at 2.44 Å). Ga1 has 6 O at 1.99 Å [GaO₆ octahedron, angles 84 to 96°]. Ga2 has 4 O at 1.85 Å [GaO₄ tetrahedron, angles 99 to 115°]. O has 2 Ga at 1.85 and 1.99 Å (127° apart) and 2 Y at 2.34 and 2.44 Å. The shortest Y–Ga distance is 3.07 Å, Ga–Ga 3.43 Å and Y–Y 3.76 Å.", "Formation energy: −2.670 eV per atom, from hcp Y (space group P6_3/mmc, ferromagnetic in the lowest state that our search found in HSE06, unlike the real metal; the moments lower it by about 50 meV per atom), α-Ga (space group Cmce) and O₂ molecules.", "Magnetism: no moments.", "r²SCAN had relaxed the crystal to 11.62 Å³ per atom.", "Band gap (HSE06): no result, since the search for the band edges couldn't be completed."]}, "run_times": {"this_calculation": ["The learned potential PET-MAD, first guess at the structure, which DFT may not use (80 atoms): 13 s on 4 vCPUs (AMD EPYC).", "VASP, r²SCAN single point, 4 runs (80 atoms): from 11 min (1 k-point) to 29 min (3×3×3 k-mesh) on 16 vCPUs, summing to 87 min.", "The learned potential PET-OMat, finite-difference Hessian to precondition DFT's relaxation, 2 runs (80 atoms): 11 to 12 s each on 4 vCPUs.", "VASP, r²SCAN relaxation (80 atoms, 2×2×2 k-mesh, 2 steps): 28 min on 16 vCPUs (Intel Xeon).", "VASP, HSE06 relaxation (80 atoms, 1 k-point, 3 steps): 70 min on 32 vCPUs (AMD EPYC).", "VASP, r²SCAN single point with band energies (80 atoms, 3×3×3 k-mesh, bands at 10 k-points): 46 min on 16 vCPUs (Intel Xeon).", "Together these used 80 vCPU-hours."]}}